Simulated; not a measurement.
{"material": "amorphous SiO₂/largely crystalline HfO₂ with an oxide layer of 75% Ge and 25% Sc", "family": "dipole layers between amorphous silica and largely crystalline hafnia", "design": {"dopant": "Ge", "codopant": "Sc", "share": 25}, "added_cations_1e14_per_cm2": {"Ge": 5.44, "Sc": 1.81}, "method": "Learned potentials made this structure. NEP89 quenched the two films, and PET-MAD relaxed them, and then, with every mass set to 25 u, melted the middle of the stack at 5000 K, held it at 3200 K for 4.5 ps, cooled it to 1400 K in 9 ps and then to 100 K, and relaxed it. r²SCAN at 500 eV (PAW, Γ point, dipole correction) then relaxed it for up to 12 steps, towards 0.12 eV/Å. Atoms tagged 0 stayed where the potentials put them, and those tagged 2 moved as one body. The undoped stacks' and crystalline oxides' values were calculated beforehand in the DFT code, with the same PAW files. A threshold shift is the vacuum step of a blank, which is the same stack with a layer of HfO₂, less this stack's.", "check_against_measurements": "This method missed its check: for six elements, differences between mean shifts were 0.32 V off, where 0.25 was allowed and predicting no change gives 0.44. That supports a large change's direction, and not its size. The other quantities are unchecked. No measured shift was compared for Ge. Measured with Sc alone, in other stacks: −0.05 V for a whole film of its oxide, with fixed charge taken out (Adachi et al., ECS Transactions 11(4), 157, 2007).", "limits": "There is no silicon channel, gate metal or fixed charge, and the layer was put at the interface by hand. The potentials have no explicit long-range electrostatics. PET-MAD's energies favour large dipoles more than r²SCAN's do, so it probably exaggerates differences between layers. The slab's free faces can set its gap. The melt's height is fixed by an assumed volume for each oxide, which the added thickness mostly repeats.", "note": "This is one small glass. Its step scatters from glass to glass by 0.6 to 1.2 V, depending on the layer, so only the mean of many is a prediction. A state's shares are as the DFT code divides it among the atoms, and another division would give other shares.", "zero_of_the_shifts": "The blank only adds HfO₂ to HfO₂, which should shift nothing, yet its vacuum step lies 0.26 ± 0.05 V from that of the stack with no layer, for an unknown cause. So the zero of these shifts is unsure by about that much, and those from the blank were mostly more negative than the measured ones. This layer's mean shift is negative from the blank and positive from the stack with no layer, so the calculation doesn't show which way it moves a threshold.", "threshold_shift_of_all_cells_V": {"mean": -0.176, "standard_error": 0.079, "cells": 125, "mean_from_the_stack_with_no_layer": 0.093}, "r2SCAN": {"vacuum_step_hafnia_less_silica_eV": 0.74, "slab_gap_eV": 2.508, "highest_filled_state_shares": {"O": 0.95, "Si": 0.0, "Hf": 0.04, "Sc": 0.0, "Ge": 0.01}, "lowest_empty_state_shares": {"O": 0.22, "Si": 0.02, "Hf": 0.0, "Sc": 0.76, "Ge": 0.0}, "threshold_shift_V": -2.357, "largest_force_left_eV_per_angstrom": 0.108, "dopants": {"Ge": {"effective_coordination_number": 3.94, "oxygen_bond_angstrom": 1.757, "share_of_its_oxygens_on_Si": 0.33, "share_of_its_oxygens_on_Hf": 0.43}, "Sc": {"effective_coordination_number": 3.91, "oxygen_bond_angstrom": 2.02, "share_of_its_oxygens_on_Si": 0.56, "share_of_its_oxygens_on_Hf": 0.22}}, "Si_O_Si_bridges": 40, "oxygens_on_one_Si": 16, "O_O_bonds": 0}, "structure_from_the_learned_potentials": {"cell_angstrom": [10.5, 10.5, 29.0], "elements": "O O O O Si O Si O O O O O Si O O Si Si Si O Si Si O O O Si O Si O O Si O O O Si O O O O O Si Si O O Si O O O O O Si Si O O O O O O Si Si O Si O O O Si Si O O Si O O Si O O Hf Hf O O O O O O O O O Hf Hf O Hf O Hf Hf Hf Hf O O Hf O Hf O O O O O O O O Hf Hf O Hf Hf Hf O O O Hf O O O O O O Hf O Hf O O O O O O Hf Hf O O O Hf O O O O Hf Hf O O O Sc O O O O O Ge O Ge O O Ge O O Sc Ge O Ge O Ge", "tags": "10110000110111101011100100001110110111110001000101110100000011100101001011211212112221121211122221221211121222221122222121121111121221211112221211111111111111111111111", "positions_angstrom": [[4.175, 8.857, 9.856], [8.443, 6.073, 7.853], [4.884, 3.742, 10.981], [6.083, 1.236, 14.171], [9.724, 2.888, 8.334], [2.887, 0.908, 8.038], [4.263, 3.494, 7.006], [10.034, 6.24, 5.843], [3.146, 6.538, 10.747], [3.601, 1.836, 13.23], [4.219, 4.968, 6.339], [9.113, 6.199, 10.628], [3.42, 1.784, 9.243], [2.871, 6.106, 13.253], [1.017, 6.292, 15.236], [7.697, 0.242, 5.864], [2.376, 2.804, 13.804], [8.454, 5.959, 6.219], [0.725, 9.794, 10.015], [0.602, 7.424, 16.358], [6.114, 6.833, 11.634], [3.634, 6.554, 8.201], [2.22, 6.694, 6.037], [1.98, 3.628, 12.446], [1.938, 1.7, 6.952], [7.77, 4.581, 5.629], [6.352, 8.117, 6.123], [4.83, 7.526, 5.979], [7.421, 4.345, 9.827], [5.153, 10.089, 10.438], [0.505, 0.849, 11.896], [3.028, 2.708, 6.25], [8.912, 8.789, 9.045], [8.691, 5.309, 9.334], [8.655, 2.882, 7.147], [9.807, 1.767, 9.612], [9.843, 8.446, 16.088], [0.952, 0.383, 17.145], [2.062, 1.963, 10.158], [0.603, 1.034, 10.322], [7.491, 9.409, 8.507], [9.236, 10.458, 5.42], [0.541, 7.594, 7.938], [3.295, 7.3, 12.29], [6.641, 9.567, 5.391], [3.904, 3.24, 8.599], [10.012, 4.357, 8.969], [6.628, 9.828, 9.826], [6.643, 8.289, 7.706], [4.174, 7.239, 9.591], [6.492, 3.96, 11.183], [4.89, 7.529, 12.428], [7.672, 0.173, 7.498], [9.977, 8.06, 12.313], [0.144, 10.117, 7.705], [0.609, 8.67, 5.536], [5.844, 3.1, 6.835], [0.024, 8.908, 8.786], [0.727, 7.261, 6.337], [7.322, 1.73, 5.312], [8.838, 6.95, 12.103], [2.973, 3.928, 14.846], [2.454, 8.638, 12.31], [1.306, 0.767, 5.78], [0.179, 10.134, 6.075], [4.698, 0.66, 13.419], [0.671, 2.4, 7.753], [4.96, 2.299, 19.867], [3.73, 6.478, 6.604], [7.495, 7.1, 5.577], [4.653, 1.014, 9.864], [7.357, 3.101, 6.218], [6.291, 5.583, 15.311], [4.156, 10.166, 14.558], [7.484, 7.112, 23.26], [0.931, 3.378, 19.558], [2.17, 9.081, 19.141], [8.632, 1.862, 23.688], [1.233, 2.062, 14.62], [8.958, 3.614, 21.875], [4.927, 8.525, 19.932], [8.931, 10.175, 18.363], [3.381, 5.358, 23.686], [0.984, 3.609, 21.682], [0.945, 8.862, 23.641], [3.65, 2.426, 18.31], [0.725, 9.523, 12.653], [8.633, 8.86, 23.688], [6.596, 7.14, 19.649], [6.232, 3.614, 21.676], [3.763, 8.013, 18.434], [5.62, 10.467, 16.309], [0.712, 0.06, 19.242], [7.484, 3.612, 23.262], [3.387, 8.866, 23.685], [6.191, 8.864, 23.63], [4.823, 8.864, 22.155], [1.052, 9.944, 14.518], [10.075, 8.863, 22.166], [3.386, 1.863, 23.684], [10.37, 8.854, 20.09], [3.703, 3.612, 21.867], [10.26, 1.734, 20.049], [5.205, 5.415, 20.119], [7.22, 9.318, 16.158], [3.708, 7.113, 21.875], [2.172, 1.576, 19.399], [4.823, 1.864, 22.155], [7.487, 0.111, 23.262], [0.942, 1.864, 23.643], [10.075, 1.863, 22.167], [2.237, 3.611, 23.265], [2.491, 10.15, 16.041], [10.019, 3.545, 18.088], [8.956, 7.115, 21.87], [6.187, 5.363, 23.632], [2.237, 7.112, 23.266], [6.234, 7.111, 21.674], [0.986, 7.115, 21.681], [8.893, 0.964, 13.764], [3.707, 0.115, 21.868], [7.75, 5.428, 19.751], [4.232, 9.195, 16.839], [2.241, 0.112, 23.267], [5.1, 10.359, 12.037], [9.061, 5.484, 18.168], [3.795, 1.224, 16.708], [7.752, 2.146, 19.389], [10.494, 5.368, 19.949], [0.939, 5.367, 23.634], [6.075, 0.285, 18.183], [8.629, 5.365, 23.685], [4.82, 5.362, 22.157], [1.053, 7.229, 19.633], [6.191, 1.865, 23.629], [1.956, 8.278, 16.576], [0.261, 6.714, 17.787], [6.296, 3.874, 19.507], [5.516, 6.823, 17.866], [8.96, 0.112, 21.876], [0.985, 0.111, 21.686], [6.234, 0.112, 21.675], [7.272, 0.11, 19.702], [10.071, 5.366, 22.161], [8.136, 7.37, 18.091], [6.467, 5.325, 12.093], [2.758, 6.502, 19.121], [10.222, 1.011, 15.331], [7.416, 7.732, 11.856], [8.693, 6.006, 13.408], [7.158, 2.695, 11.949], [5.65, 6.738, 10.045], [7.952, 3.503, 14.498], [8.527, 8.859, 17.224], [3.732, 6.182, 16.133], [5.251, 5.489, 16.738], [9.026, 5.597, 16.133], [5.037, 3.999, 17.685], [2.603, 5.62, 14.951], [8.668, 1.587, 16.474], [7.552, 8.782, 20.18], [3.042, 4.266, 11.061], [7.606, 2.08, 13.573], [2.336, 3.871, 18.314], [7.975, 5.21, 14.846], [7.54, 4.033, 17.703], [8.541, 2.57, 17.85]]}, "structure_after_r2SCAN": {"cell_angstrom": [10.5, 10.5, 29.0], "elements": "O O O O Si O Si O O O O O Si O O Si Si Si O Si Si O O O Si O Si O O Si O O O Si O O O O O Si Si O O Si O O O O O Si Si O O O O O O Si Si O Si O O O Si Si O O Si O O Si O O Hf Hf O O O O O O O O O Hf Hf O Hf O Hf Hf Hf Hf O O Hf O Hf O O O O O O O O Hf Hf O Hf Hf Hf O O O Hf O O O O O O Hf O Hf O O O O O O Hf Hf O O O Hf O O O O Hf Hf O O O Sc O O O O O Ge O Ge O O Ge O O Sc Ge O Ge O Ge", "tags": "10110000110111101011100100001110110111110001000101110100000011100101001011211212112221121211122221221211121222221122222121121111121221211112221211111111111111111111111", "positions_angstrom": [[4.213, 8.892, 9.734], [8.443, 6.073, 7.853], [4.889, 3.744, 10.949], [6.116, 1.169, 14.049], [9.724, 2.888, 8.334], [2.887, 0.908, 8.038], [4.263, 3.494, 7.006], [10.034, 6.24, 5.843], [3.193, 6.632, 10.697], [3.602, 1.748, 13.081], [4.219, 4.968, 6.339], [9.132, 6.222, 10.541], [3.4, 1.81, 9.251], [3.021, 5.959, 13.049], [1.113, 6.113, 14.963], [7.697, 0.242, 5.864], [2.387, 2.693, 13.7], [8.454, 5.959, 6.219], [0.723, 9.772, 10.016], [0.698, 7.284, 16.068], [6.172, 6.824, 11.609], [3.634, 6.554, 8.201], [2.22, 6.694, 6.037], [1.905, 3.541, 12.393], [1.938, 1.7, 6.952], [7.77, 4.581, 5.629], [6.352, 8.117, 6.123], [4.83, 7.526, 5.979], [7.424, 4.326, 9.782], [5.164, 10.116, 10.357], [0.492, 0.863, 11.873], [3.028, 2.708, 6.25], [8.911, 8.789, 9.02], [8.686, 5.294, 9.31], [8.655, 2.882, 7.147], [9.784, 1.753, 9.587], [9.937, 8.289, 15.787], [1.029, 0.279, 16.928], [2.028, 1.889, 10.124], [0.593, 1.042, 10.307], [7.491, 9.409, 8.507], [9.236, 10.458, 5.42], [0.541, 7.594, 7.938], [3.37, 7.326, 12.243], [6.641, 9.567, 5.391], [3.904, 3.24, 8.599], [10.012, 4.357, 8.969], [6.656, 9.861, 9.806], [6.643, 8.289, 7.706], [4.224, 7.269, 9.548], [6.495, 3.925, 11.139], [4.956, 7.537, 12.402], [7.672, 0.173, 7.498], [10.045, 8.005, 12.221], [0.144, 10.117, 7.705], [0.609, 8.67, 5.536], [5.844, 3.1, 6.835], [0.024, 8.908, 8.786], [0.727, 7.261, 6.337], [7.322, 1.73, 5.312], [8.896, 6.916, 12.034], [3.136, 3.807, 14.656], [2.479, 8.61, 12.313], [1.306, 0.767, 5.78], [0.179, 10.134, 6.075], [4.725, 0.605, 13.308], [0.671, 2.4, 7.753], [5.117, 2.178, 19.604], [3.73, 6.478, 6.604], [7.495, 7.1, 5.577], [4.662, 1.046, 9.823], [7.357, 3.101, 6.218], [6.424, 5.422, 15.059], [4.181, 10.057, 14.376], [7.668, 6.981, 22.988], [1.079, 3.24, 19.284], [2.331, 8.955, 18.764], [8.816, 1.731, 23.415], [1.272, 2.009, 14.578], [9.142, 3.482, 21.602], [5.116, 8.399, 19.673], [9.072, 10.017, 18.065], [3.566, 5.228, 23.413], [1.169, 3.478, 21.41], [1.13, 8.73, 23.368], [3.798, 2.311, 18.076], [0.727, 9.513, 12.552], [8.818, 8.729, 23.416], [6.791, 7.002, 19.396], [6.417, 3.483, 21.403], [3.965, 7.867, 18.203], [5.752, 10.337, 16.106], [0.87, -0.072, 19.015], [7.669, 3.481, 22.989], [3.572, 8.735, 23.412], [6.376, 8.732, 23.357], [5.008, 8.733, 21.882], [1.108, 9.923, 14.372], [10.26, 8.732, 21.893], [3.571, 1.732, 23.412], [10.548, 8.724, 19.814], [3.888, 3.481, 21.595], [10.403, 1.594, 19.769], [5.372, 5.294, 19.834], [7.323, 9.154, 15.895], [3.892, 6.982, 21.602], [2.329, 1.454, 19.146], [5.008, 1.733, 21.882], [7.672, -0.02, 22.989], [1.127, 1.733, 23.37], [10.259, 1.732, 21.894], [2.421, 3.48, 22.992], [2.604, 10.028, 15.881], [10.163, 3.387, 17.803], [9.141, 6.984, 21.597], [6.371, 5.232, 23.36], [2.421, 6.981, 22.993], [6.418, 6.98, 21.401], [1.17, 6.984, 21.409], [8.927, 0.78, 13.598], [3.891, -0.016, 21.596], [7.931, 5.289, 19.516], [4.364, 9.063, 16.616], [2.426, -0.019, 22.994], [5.13, 10.308, 11.944], [9.239, 5.35, 17.946], [3.926, 1.094, 16.495], [7.898, 2.029, 19.155], [10.672, 5.236, 19.655], [1.124, 5.236, 23.361], [6.234, 0.144, 17.954], [8.814, 5.234, 23.412], [5.005, 5.231, 21.884], [1.235, 7.102, 19.362], [6.375, 1.734, 23.356], [2.067, 8.122, 16.187], [0.41, 6.615, 17.521], [6.447, 3.747, 19.262], [5.699, 6.693, 17.596], [9.144, -0.019, 21.603], [1.17, -0.02, 21.413], [6.419, -0.02, 21.403], [7.463, -0.032, 19.457], [10.255, 5.234, 21.888], [8.289, 7.212, 17.82], [6.494, 5.302, 12.037], [2.928, 6.366, 18.858], [10.283, 0.891, 15.228], [7.475, 7.71, 11.843], [8.806, 5.873, 13.24], [7.149, 2.622, 11.846], [5.694, 6.768, 10.019], [8.15, 3.366, 14.284], [8.64, 8.702, 16.948], [3.9, 6.083, 15.893], [5.412, 5.35, 16.502], [9.216, 5.451, 15.906], [5.182, 3.853, 17.406], [2.716, 5.476, 14.811], [8.649, 1.459, 16.241], [7.739, 8.644, 19.916], [3.158, 4.5, 11.391], [7.68, 1.941, 13.433], [2.48, 3.753, 18.051], [8.118, 5.06, 14.672], [7.681, 3.936, 17.448], [8.654, 2.458, 17.614]]}, "run_times": ["melt and quench of 2 cells with the learned potential PET-MAD, 64 runs (167 atoms): 2,068 to 11,118 s each on 4 vCPUs (AMD EPYC, Intel Xeon).", "r²SCAN relaxation, 128 runs (167 atoms): 99 to 1,210 s each on 16 vCPUs (AMD EPYC, Intel Xeon).", "HSE06 single point, 4 runs (167 atoms): 429 to 736 s each on 16 vCPUs (AMD EPYC)."]}